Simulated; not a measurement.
{"material": "amorphous Nb₂O₅", "defect": "Zr in place of Nb", "method": "These results are calculated by density functional theory, in the hybrid HSE06 unless a key names another functional. The film is modelled by 6 periodic cells, with no surface, which were chosen from 8 for a low energy and a wide gap. First the learned potential PET-MAD-S 1.6 quenched them from the melt at about 60 K/ps, with springs to keep hot anions from pairing. r²SCAN then aged each by keeping whichever of over 100 local disturbances lowered it, and r²SCAN+rVV10 relaxed it to zero stress. Plain r²SCAN then relaxed its atoms once more. Each site is a random Nb atom of a cell. The film only relaxes about the defect, and isn't melted or annealed with it, so an impurity that was there during growth may be bonded otherwise. Our plane-wave PAW DFT code relaxed each charge at fixed volume and spin, first in r²SCAN (500 eV) from distorted starts and from the neighbouring charges' structures, and then in HSE06 (450 eV) from the best of those, at Γ. Spin–orbit coupling and zero-point motion are left out. Charged cells have Kumagai and Oba's correction, and vertical levels that of Gake et al., both in our own code, with the film's dielectric constants from perturbation theory in r²SCAN, at Γ in one to three of its cells.", "known_error": "In our tests, mostly on vacancies, H and main-group guests in oxides and nitrides, a site's thermodynamic level in HSE06 moved by 0.05 eV in VASP at the same structures (root mean square), by 0.2 in a cell four times as large, and by 0.2 with 60% more starts, which moved a mean of six sites by 0.1. Most hardly moved, and a few by 1 eV or more. Those starts moved HSE06's vertical levels by 0.4 eV, and formation energies in both HSE06 and r²SCAN by 0.2, apart from two sites in Si₃N₄. Where we compared them, HSE06's gaps of such cells lay from about 1.5 eV under measured ones (SiO₂ and AlN) to about 1 over (Nb₂O₅), so whether a level near an edge is in a real film's gap isn't settled.", "check_against_measurements": "In HSE06, eleven vertical levels in amorphous oxides were 0.9 eV from measured absorption, photoemission and detrapping energies (root mean square), which misses our bar of 0.6, though an absorption also has the attraction that these leave out. The error in a change was 1.2 eV, against 2.1 for predicting none. HSE06's thermodynamic levels in two silicate glasses failed against redox potentials in melts: under 80% of pairs were in order, and changes were worse than predicting none. A melt compensates each charge and these cells don't, and the errors follow the defect's charge, by about 1 eV for each unit.", "warnings": ["Some of these results are doubtful; see the notes after them."], "definitions": "A level is the Fermi level at which two relaxed charges are equal in energy, whatever barrier lies between them. A vertical level keeps the atoms of its first charge, and has no attraction between electron and hole. Each method's edges are its own highest filled and lowest empty levels of the same cell with nothing added. They can be tail states, and they and the film's own traps can lie on the miscoordinated atoms that a fast quench leaves. U is the level at which a charge gains an electron less that at which it loses one. It is given only at sites where every carrier is on or beside the defect, and the spin on the Zr changes in both steps with no bond between anions made or broken, so its mean needn't be the difference of the mean levels. A carrier counts as spread if under about half of it lies in a sphere of 15 atoms' volume. So small a cell can't hold a shallow, hydrogen-like state. A state with no unpaired electron is spin-restricted. Each method has its own state of each charge, which is the lowest that it found, except that one with a spread carrier has to be 0.7 eV lower to count, and one with a carrier trapped elsewhere 0.5 eV. Charges that weren't tried can be lower, as the film itself can trap further carriers. A bond is any contact within 0.45 Å of the covalent radii's sum that no third atom bridges at over 80°. Formation energies have the Fermi level at the method's own valence edge, and exchange atoms with ω-Zr and bcc Nb. They leave out what the glass itself gained, where undoing the defect shows a gain. If the Zr held all the change, its formal valence would be the charge plus 5. An atom's spin or share is that in its Voronoi cell.", "charges_tried": ["0", "−1", "−2"], "site": "5 of 6", "place_angstrom": [0.79, 10.2, 6.24], "bonds_of_the_Nb_that_was_there_in_r2scan": "O at 1.81, O at 1.83, O at 1.94, O at 2.02, O at 2.08 Å", "the_host_cells_atoms_by_number_of_bonds_in_r2scan": {"Nb": {"4": 1, "5": 11, "6": 17, "7": 1}, "O": {"1": 2, "2": 53, "3": 20}}, "structure_before_relaxing_made_from_the_r2scan_host": {"lattice_angstrom": [[11.765, 0.346, 0.463], [0.338, 11.772, 0.193], [0.458, 0.195, 11.737]], "positions_angstrom": {"Nb1": [12.47, 1.19, 11.89], "Nb2": [1.49, 6.69, 4.78], "Nb3": [5.29, 5.58, -1.07], "Nb4": [4.36, 4.09, 1.73], "Nb5": [7.55, 4.98, 6.65], "Nb6": [2.2, 2.2, 2.09], "Nb7": [11.24, 4.15, 4.34], "Nb8": [8.35, 6.76, 0.3], "Nb9": [4.8, 3.25, 8.21], "Nb10": [9.08, 1.04, 11.5], "Nb11": [4.01, 11.77, 6.88], "Nb12": [5.08, 6.5, 4.51], "Nb13": [8.34, 4.84, 3.07], "Nb14": [8.82, 11.55, 6.56], "Nb15": [6.08, 11.18, 3.95], "Nb16": [5.52, 1.91, 11.16], "Nb17": [8.27, 1.8, 3.25], "Nb18": [3.33, 7.57, 1.54], "Nb19": [2.2, 5.88, 8.24], "Nb20": [0.61, 7.03, 11.44], "Nb21": [7.99, 2.19, 8.16], "Nb22": [2.38, 4.13, 10.76], "Nb23": [0.87, 10.51, 2.73], "Nb24": [4.65, 8.54, 8.69], "Nb25": [7.08, 8.17, 2.81], "Nb26": [10.36, 7.91, 3.52], "Nb27": [7.58, 8.54, 6.24], "Nb28": [1.49, 10.06, 9.87], "Nb29": [3.66, 10.77, 0.98], "O30": [5.0, 7.68, 2.79], "O31": [10.03, 5.67, 3.71], "O32": [2.4, 11.08, 11.59], "O33": [6.15, 8.44, 7.46], "O34": [8.79, 1.87, 9.79], "O35": [7.27, 10.56, 5.39], "O36": [6.18, 8.22, 4.78], "O37": [1.01, 4.97, 4.19], "O38": [5.41, 7.64, 10.11], "O39": [1.24, 6.86, 9.46], "O40": [8.56, 4.01, 7.96], "O41": [12.62, 10.05, 8.58], "O42": [7.14, 1.39, 11.82], "O43": [10.91, 3.61, 5.91], "O44": [2.01, 7.26, 0.27], "O45": [4.13, 2.13, 1.07], "O46": [5.83, 4.9, 9.09], "O47": [11.71, 11.99, 1.97], "O48": [2.35, 9.48, 2.19], "O49": [8.15, 4.3, 5.12], "O50": [5.01, 11.99, 11.35], "O51": [-0.39, 7.15, 4.54], "O52": [7.17, 3.37, 2.74], "O53": [10.77, 10.81, 6.53], "O54": [2.12, 0.3, 1.94], "O55": [8.61, 5.14, 1.19], "O56": [8.76, 0.69, 4.69], "O57": [9.37, 1.28, 7.24], "O58": [3.56, 5.47, 10.35], "O59": [3.63, 4.52, 7.63], "O60": [12.64, 12.24, 10.32], "O61": [10.8, 1.99, 11.67], "O62": [3.57, 7.28, 7.94], "O63": [3.97, 2.9, 10.03], "O64": [6.37, 3.26, 7.07], "O65": [7.06, 0.58, 7.3], "O66": [2.55, 4.09, 1.18], "O67": [3.44, 6.8, 5.23], "O68": [3.22, 9.37, 9.68], "O69": [2.2, 11.53, 6.79], "O70": [5.84, 5.68, 6.0], "O71": [1.29, 6.07, 6.66], "O72": [4.59, 11.41, 5.15], "O73": [4.83, 11.02, 2.43], "O74": [0.92, 5.17, 11.52], "O75": [8.89, 7.62, 2.11], "O76": [12.29, 9.37, 11.46], "O77": [0.57, 2.5, 2.91], "O78": [7.6, 6.19, 10.76], "O79": [6.26, 2.19, 9.37], "O80": [4.62, 9.24, 12.29], "O81": [9.64, 3.17, 3.31], "O82": [1.54, 4.19, 9.13], "O83": [4.03, 1.69, 7.37], "O84": [4.74, 5.02, 3.33], "O85": [11.38, 7.35, 1.97], "O86": [6.39, 1.06, 3.55], "O87": [2.25, 7.05, 3.0], "O88": [1.86, 2.34, 11.74], "O89": [3.43, 2.86, 3.23], "O90": [4.37, 5.96, 0.87], "O91": [8.67, 0.84, 1.8], "O92": [1.03, 11.16, 4.41], "O93": [6.87, 7.86, 0.9], "O94": [7.15, 10.0, 2.79], "O95": [8.67, 8.35, 4.41], "O96": [5.46, 3.9, 0.05], "O97": [7.09, 6.17, 3.48], "O98": [10.44, 7.38, 11.3], "O99": [9.7, 11.16, 11.33], "O100": [4.34, -1.3, 7.75], "O101": [11.19, 9.64, 3.36], "O102": [1.41, 8.65, 5.49], "O103": [8.65, 9.69, 7.24], "O104": [8.22, 6.78, 6.69], "Zr105": [0.79, 10.2, 6.24]}}, "gap_in_hse06_ev": 4.34, "gap_in_r2scan_ev": 3.25, "levels": [{"charges": "0/−1", "above_valence_edge_in_hse06_ev": 1.11, "below_conduction_edge_in_hse06_ev": 3.23, "above_valence_edge_in_r2scan_ev": 0.47, "notes_on_hse06": ["Here the spin changes on the atoms beside the Zr, and hardly on the Zr itself."]}, {"charges": "−1/−2", "above_valence_edge_in_hse06_ev": 3.93, "below_conduction_edge_in_hse06_ev": 0.41, "above_valence_edge_in_r2scan_ev": 3.18, "notes_on_hse06": ["Here a carrier lies mainly on the film's atoms beyond the defect's first neighbours at charge −2, in a trap that the film has anyway or that the defect made."]}], "vertical_levels": [{"from_charge": "0", "to_charge": "−1", "above_valence_edge_in_hse06_ev": 2.88, "below_conduction_edge_in_hse06_ev": 1.45}], "gained_by_the_glass_itself_in_hse06_ev": 0.03, "gained_by_the_glass_itself_in_r2scan_ev": 0.04, "states_in_hse06": [{"charge": "0", "unpaired_electrons": 1, "carriers": "on or beside the defect", "lowest_of_the_charges_tried_at_fermi_levels": "below 1.11 eV", "formation_energy_in_r2scan_ev": 0.48, "bonds_of_the_added_Zr": "O at 1.90, O at 2.03, O at 2.06, O at 2.10, O at 2.11 Å", "atoms_with_most_spin": [{"atom": "O53", "spin": 0.87, "from_the_added_atom_angstrom": 2.1, "bonds": "Zr at 2.10, Nb at 2.13 Å"}], "other_minima": [{"uncorrected_energy_over_this_in_hse06_ev": -0.14, "unpaired_electrons": 1, "carriers": "some trapped elsewhere in the film"}, {"uncorrected_energy_over_this_in_hse06_ev": 0.12, "unpaired_electrons": 1}], "unpaired_electrons_tried_in_either_method": [1], "starts": {"HSE06": 4, "r²SCAN": 12}, "largest_force_ev_per_angstrom": 0.038, "relaxed_positions_of_atoms_that_moved_over_0.15_angstrom": {"Nb1": [12.6, 1.16, 11.96], "Nb4": [4.41, 4.3, 1.58], "Nb6": [2.31, 2.16, 2.22], "Nb14": [8.58, 11.53, 6.53], "Nb16": [5.61, 2.08, 11.23], "Nb28": [1.35, 10.05, 9.75], "O32": [2.49, 11.02, 11.49], "O41": [12.29, 10.07, 8.6], "O42": [7.23, 1.57, 11.83], "O43": [11.04, 3.39, 5.73], "O45": [4.25, 2.33, 1.28], "O47": [11.66, 11.79, 1.87], "O50": [5.06, 12.17, 11.52], "O53": [10.54, 10.74, 6.22], "O54": [1.94, 0.34, 1.67], "O57": [9.26, 1.15, 7.28], "O66": [2.59, 4.11, 1.39], "O67": [3.45, 6.63, 5.19], "O68": [3.06, 9.38, 9.44], "O69": [2.33, 11.38, 6.9], "O72": [4.68, 11.37, 5.28], "O73": [4.64, 11.11, 2.52], "O77": [0.52, 2.62, 2.59], "O84": [4.69, 4.85, 3.31], "O88": [1.9, 2.37, 11.55], "O89": [3.02, 2.18, 3.76], "O92": [0.87, 11.19, 4.34], "O94": [6.99, 9.92, 2.81], "O96": [5.5, 3.99, -0.07], "O100": [4.47, -1.21, 7.91]}}, {"charge": "−1", "unpaired_electrons": 0, "lowest_of_the_charges_tried_at_fermi_levels": "above 1.11 eV and below 3.93 eV", "formation_energy_in_r2scan_ev": 0.94, "correction_included_in_hse06_ev": 0.07, "bonds_of_the_added_Zr": "O at 1.92, O at 1.99, O at 2.04, O at 2.06, O at 2.14 Å", "unpaired_electrons_tried_in_either_method": [0], "starts": {"HSE06": 2, "r²SCAN": 10}, "largest_force_ev_per_angstrom": 0.021, "relaxed_positions_of_atoms_that_moved_over_0.15_angstrom": {"Nb3": [5.31, 5.68, -1.22], "Nb4": [4.41, 4.32, 1.56], "Nb6": [2.33, 2.16, 2.24], "Nb10": [9.21, 1.09, 11.42], "Nb16": [5.63, 2.1, 11.21], "Nb23": [0.77, 10.42, 2.67], "O32": [2.52, 11.05, 11.49], "O33": [6.03, 8.62, 7.36], "O34": [8.93, 1.77, 9.65], "O38": [5.48, 7.7, 9.98], "O42": [7.27, 1.57, 11.76], "O43": [11.15, 3.49, 5.78], "O45": [4.28, 2.34, 1.29], "O46": [5.89, 5.0, 8.96], "O47": [11.68, 11.8, 1.85], "O49": [8.21, 4.45, 5.22], "O50": [5.08, 12.19, 11.53], "O53": [10.61, 11.03, 6.74], "O54": [1.99, 0.34, 1.68], "O56": [8.76, 0.54, 4.56], "O57": [9.16, 1.59, 6.85], "O65": [7.18, 0.4, 7.52], "O66": [2.6, 4.11, 1.38], "O69": [2.15, 11.72, 6.68], "O73": [4.71, 11.1, 2.52], "O77": [0.56, 2.64, 2.61], "O84": [4.67, 4.88, 3.3], "O88": [1.92, 2.37, 11.55], "O89": [3.04, 2.17, 3.78], "O90": [4.42, 6.06, 0.73], "O92": [0.89, 11.2, 4.26], "O94": [7.02, 9.91, 2.79], "O96": [5.5, 3.97, -0.1], "O100": [4.08, -1.25, 7.79], "O104": [8.04, 6.81, 6.84]}}, {"charge": "−2", "unpaired_electrons": 1, "carriers": "some trapped elsewhere in the film", "lowest_of_the_charges_tried_at_fermi_levels": "above 3.93 eV", "formation_energy_in_r2scan_ev": 4.13, "correction_included_in_hse06_ev": 0.11, "bonds_of_the_added_Zr": "O at 1.93, O at 1.99, O at 2.04, O at 2.06, O at 2.13 Å", "atoms_with_most_spin": [{"atom": "Nb4", "spin": 0.71, "from_the_added_atom_angstrom": 8.3, "bonds": "O at 1.87, O at 1.95, O at 2.04, O at 2.05, O at 2.08 Å"}], "other_minima": [{"uncorrected_energy_over_this_in_hse06_ev": 0.05, "unpaired_electrons": 1}], "unpaired_electrons_tried_in_either_method": [1], "starts": {"HSE06": 2, "r²SCAN": 10}, "largest_force_ev_per_angstrom": 0.028, "relaxed_positions_of_atoms_that_moved_over_0.15_angstrom": {"Nb4": [4.49, 4.23, 1.65], "Nb6": [2.37, 2.2, 2.18], "Nb7": [11.39, 4.15, 4.21], "Nb16": [5.58, 2.05, 11.21], "O33": [6.08, 8.59, 7.4], "O34": [8.9, 1.73, 9.63], "O41": [12.77, 10.03, 8.58], "O42": [7.23, 1.51, 11.74], "O43": [11.2, 3.44, 5.73], "O45": [4.28, 2.21, 1.25], "O47": [11.69, 11.86, 1.85], "O49": [8.22, 4.44, 5.23], "O50": [5.05, 12.12, 11.49], "O53": [10.62, 11.07, 6.74], "O54": [2.04, 0.33, 1.74], "O56": [8.76, 0.56, 4.54], "O57": [9.12, 1.62, 6.82], "O65": [7.18, 0.39, 7.52], "O69": [2.17, 11.71, 6.69], "O77": [0.57, 2.67, 2.54], "O88": [1.86, 2.33, 11.48], "O89": [3.04, 2.28, 3.75], "O90": [4.39, 6.08, 0.74], "O92": [0.91, 11.2, 4.27], "O96": [5.48, 3.93, -0.1], "O100": [4.1, -1.28, 7.75], "O102": [1.39, 8.63, 5.34], "O104": [8.1, 6.81, 6.84]}}], "notes_on_the_results": {"warnings": ["A later check found that this learned potential's quench tends to leave Nb₂O₅ too open. We haven't tested how that affects the defects."]}}